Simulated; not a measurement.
{"formula": "P2Se5", "space_group": "P2_1/c", "property": "an insulator's quasiparticle gap, as photoemission measures it", "method": {"name": "G₀W₀, starting from the crystal as relaxed in r²SCAN+rVV10", "program": "dft", "settings": {"start": "PBE"}, "as_run": ["G₀W₀ from PBE, by the DFT code, on the structure that r²SCAN+rVV10 relaxed in the DFT code, with the screening's full dependence on frequency and without spin–orbit coupling or phonons."], "by_quantity": ["band gap, least direct gap: G₀W₀ from PBE"], "in_general": "One step of many-body perturbation theory corrects a starting functional's band edges for screened exchange and correlation. Excitons, phonons and spin–orbit coupling, which usually lower absorption edges, are left out. Started from r²SCAN it averaged 0.1 eV above 24 simple solids' measured gaps, and started from HSE06 0.3, scattering by 0.2. From r²SCAN, shallow filled d levels left gaps too narrow, by 1.4 eV in CuCl and 0.5 in ZnO, probably partly because our basis is incomplete. The DFT code calculates the quasiparticle levels. Our own scripts extrapolate them in plane waves and k-points, interpolate the corrections onto the crystal's denser bands, and for heavy atoms may estimate spin–orbit coupling from its effect in r²SCAN.", "caveats": ["One step of GW depends on its start. From PBE it usually leaves gaps too narrow, most with shallow filled d levels, or where it more than doubles PBE's gap."]}, "notes": ["G₀W₀ from PBE, by the DFT code, on the structure that r²SCAN+rVV10 relaxed in the DFT code, with the screening's full dependence on frequency and without spin–orbit coupling or phonons."], "values": {"band_gap_by_G₀W₀_from_PBE_in_eV": 2.11, "least_direct_gap_by_G₀W₀_from_PBE_in_eV": 2.11, "excess_of_the_least_direct_gap_over_the_band_gap_by_G₀W₀_from_PBE_in_eV": 0}, "structure": {"cell": {"a": 6.954, "b": 20.427, "c": 5.768, "beta": 113.88}, "sites": [["P", "4e", 0.2228, 0.0475, 0.2989], ["P", "4e", 0.2289, 0.1661, 0.7131], ["Se", "4e", 0.0563, 0.692, 0.1417], ["Se", "4e", 0.0667, 0.6058, 0.432], ["Se", "4e", 0.2303, 0.055, 0.693], ["Se", "4e", 0.4906, 0.6916, 0.872], ["Se", "4e", 0.4885, 0.6053, 0.157]], "relaxed_in": "r²SCAN+rVV10", "starting_structure": "a measured one from the Crystallography Open Database"}, "notes_on_the_results": {"notes": ["Band gap by G₀W₀: 2.11 eV, direct, at a point near k = (0, 0, 0.45). Here k is in the reciprocal axes of the conventional cell.", "In PBE, G₀W₀'s two edge states lie 1.13 eV apart. With bare exact exchange in place of PBE's exchange and correlation they would lie 7.2 eV apart, so screening takes back 5.1 eV. The quasiparticles' weights Z are 0.73 at the top and 0.74 at the bottom.", "Convergence: 10 k-points, with the screening and the empty bands cut off at 100 eV, give an unconverged 2.05 eV. Extrapolating the mesh, from 4 and 10 points, changes that by +0.01 eV. Extrapolating the basis, by runs with harder PAW files and cutoffs of up to 260 eV on a coarser mesh, and by a remainder that is fitted to higher cutoffs in small cells, changes it by +0.05 eV. The numerical error is about ±0.05 eV, mostly from the basis.", "Spin–orbit coupling changes r²SCAN's gap by under 0.02 eV."], "on_the_method": {"caveats": ["The numerical error is about ±0.05 eV, mostly from the basis."], "uncertainty_of_the_calculation": {"band gap": "0.05 eV"}}}, "run_times": {"this_calculation": ["G₀W₀@PBE quasiparticle energies with their ground state, 2 runs (28 atoms): 9.3 min (2 k-points, 2,010 bands, 105 eV screening cutoff) and 14 min (4 k-points, 1,881 bands, 100 eV screening cutoff) on 16 vCPUs (Intel Xeon).", "G₀W₀@PBE quasiparticle energies with their ground state, 3 runs (28 atoms): from 11 min (2 k-points, 3,786 bands, 165 eV screening cutoff) to 45 min (2 k-points, 7,312 bands, 260 eV screening cutoff) on 60 vCPUs (AMD EPYC), summing to 89 min.", "G₀W₀@PBE quasiparticle energies with their ground state (28 atoms, 2 k-points, 1,881 bands, 100 eV screening cutoff): 22 min on 4 vCPUs (AMD EPYC).", "r²SCAN+rVV10 single point with band energies (28 atoms, 16 k-points, bands at 4 k-points): 38 s on 4 vCPUs (Intel Xeon 6975P-C).", "r²SCAN single point, 2 runs (28 atoms): 27 s (16 k-points) and 76 s (54 k-points) on 4 vCPUs (Intel Xeon 6975P-C).", "r²SCAN single point with band energies, 5 runs (28 atoms, 16 k-points): from 30 s (bands at 20 k-points) to 2.4 min (bands at 17 k-points) on 4 vCPUs, summing to 8.5 min.", "r²SCAN+SOC single point with band energies (28 atoms, 16 k-points, with a search for the band edges over many further k-points): 46 s on 16 vCPUs (AMD EPYC).", "Together these used 97 vCPU-hours."]}}